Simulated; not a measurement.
{"formula": "CsGeBr3", "space_group": "R3m", "property": "surface energy and band edges", "of": {"face": "(1 0 -1 4)", "terminations": ["Cs, with Br at 0.11 Å beneath it as cut", "Ge, with 2 Br at 0.87 Å beneath it as cut"]}, "method": {"name": "r²SCAN+rVV10 on a slab", "program": "dft"}, "notes": ["The slab's two sides differ, so its energy and stress are their means, and any pair of numbers is in the order of the terminations.", "The slab is bare and stoichiometric. A learned potential (PET-OMat) chose its cut.", "The remaining notes are on the crystal's structure and ground state.", "The gap of a halide in r²SCAN+rVV10 is typically 25 to 35% too narrow, by our tests."], "caution": "Some of these results are doubtful; see the notes after them.", "structure": {"cell": {"a": 7.827, "c": 9.849}, "sites": [["Cs", "3a", 0, 0, 0], ["Ge", "3a", 0, 0, 0.4767], ["Br", "9b", 0.1606, 0.8394, 0.3423]], "relaxed_in": "r²SCAN+rVV10", "starting_structure": "a calculated one from the Materials Project", "slab": {"atoms": 45, "thickness_A": 20.8, "surface_cell": {"a": 7.83, "b": 9.62, "gamma": 90.0}}}, "values": {"mean_surface_energy_J_per_m2": null, "ionisation_energy_eV": null, "electron_affinity_eV": null}, "ground_state": {"method": "r²SCAN+rVV10", "program": "dft", "energy_above_hull_meV_per_atom": 0, "magnetic_order": "none"}, "notes_on_the_results": {"notes": ["As cut, the slab has an electric field inside, from a polar cut or from charge that passes between its sides, and it wasn't relaxed. Another termination of this face needn't have one. Such a field tilts a slab's levels, and makes its energy depend on its thickness. So its figures are unreliable, and none is given as a value.", "The cut breaks 13.3 Cs–Br (3.92 to 4.01 Å) bonds per nm², besides 5.3 Ge–Br (3.05 Å) contacts, for the two new faces together."], "on_the_method": {"known_error": "None applies, since it gives no value."}}, "run_times": {"this_property": ["The learned potential PET-OMat, first guess at the structure, which DFT may not use (5 atoms): 13 s on 4 vCPUs (AMD EPYC).", "The learned potential PET-OMat, screening and relaxations of candidate slabs, 5 runs (at most 128 atoms): from 53 s (1 face) to 2.7 min (12 faces) on 16 vCPUs (AMD EPYC), summing to 6.5 min.", "r²SCAN+rVV10 relaxation in a fixed cell, 2 runs (9 k-points, cell with vacuum): 30 s (20 atoms, 6 steps) and 47 s (30 atoms, 4 steps) on 16 vCPUs.", "r²SCAN+rVV10 single point, 10 runs (cell with vacuum): from 15 s (20 atoms, 16 k-points) to 63 s (20 atoms, 100 k-points) on 16 vCPUs (Intel Xeon), summing to 5.5 min.", "r²SCAN+rVV10 single point, 7 runs: from 5 s (5 atoms, 80 k-points) to 77 s (5 atoms, 1,200 k-points) on 4 vCPUs (Intel Xeon), summing to 2.5 min.", "r²SCAN+rVV10 single point with band energies (30 atoms, 12 k-points, bands at 29 k-points, cell with vacuum): 60 s on 16 vCPUs (AMD EPYC).", "r²SCAN+rVV10 single point with band energies, 2 runs (5 atoms, bands at 1 k-point): 7 s (108 k-points) and 7 s (54 k-points) on 4 vCPUs (Intel Xeon).", "HSE06 single point with band energies (5 atoms, 108 k-points, bands at 1 k-point): 16 s on 16 vCPUs (AMD EPYC).", "HSE06 single point (20 atoms, 6 k-points, cell with vacuum): 44 s on 16 vCPUs (Intel Xeon).", "Together these used 4.3 vCPU-hours.", "These runs were for 8 cuts of its faces together."]}}